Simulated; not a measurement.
{"material": "amorphous Al₈₈Ti₁₂ oxide", "family": "optical oxide films and glasses", "design": {"base": "Al", "second": "Ti", "second_percent": 12, "third": null, "third_percent": 0, "fourth": null, "fourth_percent": 0}, "nominal_atomic_percent": {"Al": 34.38, "O": 60.94, "Ti": 4.69}, "method": "One cell of this glass, which learned potentials quenched from the melt and DFT then relaxed. One cell's values scatter about the glass's. Springs kept the hot anions from pairing. So fast a quench leaves more disorder than a real glass has, and the composition may really crystallise or unmix. VASP then calculated the cells in r²SCAN+rVV10 at one k-point, without spin. A cell counts as relaxed if no force is over 0.15 eV/Å. A learned potential proposes how the ions follow a strain or a field, and directions in which it slides are pinned. That can leave one cell's modulus a fifth too high. The moduli are Voigt's averages, an upper bound. Neighbours are counted within 1.32 times the cation's usual distance to its three nearest anions, and their means are over the cations. The mean bond length averages each kind of bond's median. The formation energy is from the elements' crystals and molecules, whose runs had their own cutoff and k-meshes, with no correction. The electrons' responses are plain r²SCAN's. The spectrum is of independent electrons on a finer mesh, with the empty bands raised by HSE06's shift. Tauc's line is fitted where α is 30,000 to 200,000 per cm, and no gap is given where it ends well below the cells' lowest transitions. The index is at 633 nm, from ε∞ in a finite field, with that spectrum's dispersion.", "check_against_measurements": {"summary": "Against measurements on dense films and bulk glasses of oxides and oxynitrides, this method's mean error, and its root-mean-square error in a change, were: density 1% low and 5% (45 cases); Young's modulus 18% low and 21% (29 cases); index 1% high and 3% (34 cases); dielectric constant κ 3% low and 37% (76 cases); Tauc gap 13% low and 23% (31 cases, and 1 with no value). Over amorphous materials of all sorts, they were 1% high and 2% for 50 bond lengths, and 1% high and 13% for 53 coordination numbers. No formation energy or thermal conductivity was compared.", "properties": {"density": {"bar": "met", "least_change_taken_as_resolved": "12%"}, "Young's modulus": {"bar": "missed, with an error in a change of 21% (23% among films), against a bar of 11% and 64% for predicting no change", "least_change_taken_as_resolved": "26%"}, "refractive index": {"bar": "missed, with an error in a change of 4.1% among films, against a bar of 3.5% and 19% for predicting no change", "least_change_taken_as_resolved": "7%"}, "dielectric constant κ": {"bar": "missed, with an error in a change of 37% (45% among films), against a bar of 15% and 90% for predicting no change", "least_change_taken_as_resolved": "57%"}, "Tauc gap": {"bar": "missed, with an error in a change of 23%, against a bar of 9% and 39% for predicting no change", "least_change_taken_as_resolved": "26%"}, "mean bond length": {"bar": "missed, with an error in a change of 2.7% among films, against a bar of 2% and 22% for predicting no change", "least_change_taken_as_resolved": "4%"}, "mean coordination number": {"bar": "missed, with an error in a change of 13% (15% among films), against a bar of 10% and 69% for predicting no change", "least_change_taken_as_resolved": "17%"}}}, "atoms_in_the_cell": {"Al": 34, "O": 59, "Ti": 4}, "density_g_per_cm3": 3.368, "youngs_modulus_gpa": 174.589, "mean_coordination": 4.789, "mean_bond_length_angstrom": 1.825, "formation_energy_ev_per_atom": -3.249, "bulk_modulus_gpa": 117.718, "shear_modulus_gpa": 69.679, "failures": [], "structure_from_the_learned_potential": {"cubic_cell_side_angstrom": 10.068, "positions_angstrom": {"Al": [[8.52, 7.731, 7.998], [9.877, 8.625, 0.242], [0.621, 3.058, 4.487], [5.489, 1.045, 3.144], [6.196, 6.178, 9.435], [3.35, 8.599, 3.331], [9.082, 7.887, 5.298], [0.204, 2.409, 6.975], [6.016, 3.361, 0.614], [7.582, 7.203, 1.864], [5.641, 7.707, 6.808], [0.774, 0.336, 8.454], [8.041, 0.013, 2.618], [7.508, 2.608, 5.368], [2.908, 8.548, 9.49], [4.775, 5.735, 2.183], [7.956, 0.386, 7.855], [3.06, 2.952, 7.176], [5.96, 9.29, 0.327], [3.45, 3.002, 1.462], [4.766, 3.404, 4.412], [1.168, 0.127, 5.201], [0.477, 5.521, 6.619], [6.935, 5.712, 4.372], [4.359, 0.478, 5.983], [8.955, 2.88, 1.692], [1.113, 3.711, 9.172], [2.354, 8.128, 6.49], [9.766, 5.488, 3.213], [7.159, 9.89, 5.307], [5.052, 1.264, 9.006], [9.262, 5.464, 0.091], [5.737, 4.753, 6.709], [3.38, 5.939, 8.096]], "O": [[5.125, 5.403, 8.197], [6.376, 7.588, 0.585], [8.666, 8.645, 1.606], [6.311, 6.459, 2.93], [3.58, 7.078, 2.357], [9.496, 3.542, 0.094], [1.439, 2.081, 8.443], [8.618, 6.31, 4.308], [4.265, 9.653, 9.878], [1.205, 6.279, 2.7], [8.921, 1.879, 8.2], [9.867, 3.733, 2.992], [0.992, 1.385, 3.967], [3.245, 4.743, 1.48], [5.596, 9.259, 5.951], [1.941, 9.443, 2.735], [4.67, 2.656, 2.699], [9.253, 2.853, 5.488], [4.5, 2.394, 0.211], [7.272, 3.044, 1.702], [7.258, 3.865, 6.837], [2.725, 4.224, 8.398], [9.276, 1.174, 2.075], [4.301, 3.888, 6.149], [1.933, 9.055, 8.109], [3.455, 6.829, 9.665], [2.993, 7.464, 4.76], [1.023, 5.287, 0.017], [0.022, 4.173, 7.702], [1.738, 2.866, 5.97], [2.821, 9.788, 5.683], [4.682, 9.611, 3.39], [1.898, 2.297, 1.47], [5.634, 5.086, 0.757], [6.514, 0.143, 8.939], [6.481, 2.703, 9.064], [9.178, 9.372, 8.709], [0.763, 0.16, 0.23], [9.257, 7.116, 9.512], [1.509, 7.954, 0.501], [4.128, 1.473, 7.504], [6.089, 6.279, 5.797], [0.682, 8.469, 5.332], [1.928, 6.385, 7.053], [7.171, 1.164, 3.963], [6.474, 0.207, 1.714], [0.347, 0.647, 6.674], [7.208, 1.205, 6.438], [8.087, 8.899, 6.562], [7.708, 5.152, 9.293], [6.749, 7.426, 8.171], [4.122, 4.991, 3.803], [8.128, 8.957, 4.096], [4.858, 1.697, 4.863], [8.755, 5.859, 1.746], [9.275, 6.717, 6.733], [3.97, 7.601, 7.285], [6.535, 3.947, 4.504], [0.951, 5.053, 4.853]], "Ti": [[1.101, 0.786, 2.007], [2.195, 6.294, 0.982], [7.993, 3.464, 8.489], [2.528, 5.947, 3.999]]}}, "structure_relaxed_by_dft": {"cubic_cell_side_angstrom": 10.041, "positions_angstrom": {"Al": [[8.508, 7.689, 7.977], [9.84, 8.579, 0.244], [0.543, 3.038, 4.473], [5.497, 1.12, 3.153], [6.207, 6.155, 9.408], [3.391, 8.61, 3.173], [9.104, 7.867, 5.287], [0.184, 2.388, 6.965], [6.013, 3.378, 0.57], [7.586, 7.179, 1.864], [5.633, 7.691, 6.786], [0.762, 0.285, 8.367], [8.018, 0.006, 2.613], [7.397, 2.573, 5.354], [2.825, 8.502, 9.509], [4.757, 5.808, 2.164], [7.921, 0.373, 7.877], [2.991, 2.905, 7.191], [5.896, 9.241, 0.346], [3.416, 3.037, 1.42], [4.695, 3.472, 4.41], [1.176, 0.163, 5.152], [0.44, 5.407, 6.628], [6.936, 5.725, 4.368], [4.391, 0.505, 5.875], [8.843, 2.864, 1.718], [1.171, 3.535, 9.38], [2.405, 8.158, 6.403], [9.802, 5.469, 3.253], [7.185, 9.849, 5.307], [5.047, 1.269, 8.968], [9.273, 5.42, 0.112], [5.703, 4.736, 6.687], [3.382, 5.863, 8.016]], "O": [[5.121, 5.359, 8.199], [6.393, 7.559, 0.57], [8.642, 8.629, 1.596], [6.302, 6.475, 2.936], [3.743, 7.269, 2.063], [9.401, 3.493, 0.132], [1.465, 2.02, 8.37], [8.608, 6.33, 4.3], [4.206, 9.601, 9.845], [1.393, 6.176, 2.91], [8.922, 1.835, 8.226], [9.797, 3.706, 2.969], [1.023, 1.411, 3.884], [3.319, 4.775, 1.448], [5.606, 9.238, 5.945], [2.004, 9.528, 2.579], [4.464, 2.636, 2.777], [9.168, 2.793, 5.485], [4.517, 2.373, 0.244], [7.146, 2.964, 1.765], [7.196, 3.821, 6.818], [2.677, 4.195, 8.404], [9.251, 1.159, 2.017], [4.193, 3.965, 6.137], [1.87, 8.913, 8.067], [3.298, 6.771, 9.54], [3.075, 7.563, 4.647], [1.031, 5.195, 0.142], [0.001, 4.117, 7.757], [1.702, 2.846, 5.938], [2.801, 9.856, 5.738], [4.559, 9.77, 3.57], [1.807, 2.458, 1.113], [5.665, 5.094, 0.773], [6.48, 0.127, 8.951], [6.487, 2.681, 9.034], [9.144, 9.323, 8.693], [0.796, 0.144, 0.176], [9.255, 7.062, 9.478], [1.449, 7.901, 0.581], [4.146, 1.491, 7.459], [6.078, 6.264, 5.793], [0.74, 8.45, 5.269], [2.05, 6.201, 6.638], [7.193, 1.161, 3.948], [6.399, 0.149, 1.767], [0.308, 0.622, 6.617], [7.223, 1.166, 6.45], [8.089, 8.827, 6.54], [7.707, 5.113, 9.28], [6.74, 7.384, 8.142], [3.999, 5.076, 3.813], [8.165, 8.95, 4.088], [5.046, 1.824, 4.95], [8.803, 5.87, 1.773], [9.335, 6.705, 6.743], [3.953, 7.535, 7.215], [6.478, 3.989, 4.479], [0.736, 4.94, 4.888]], "Ti": [[1.116, 0.868, 1.889], [2.22, 6.275, 1.052], [8.012, 3.448, 8.452], [2.469, 5.908, 4.452]]}}, "run_times": ["melt and quench on the learned potential PET-MAD-S 1.6, 4 runs (100 atoms): 3,130 to 3,321 s each on 4 vCPUs (Intel Xeon).", "r²SCAN+rVV10 relaxation in VASP, 6 runs (97 to 100 atoms): 308 to 1,126 s each on 16 vCPUs (AMD EPYC).", "r²SCAN response to a field in VASP, 4 runs (97 to 100 atoms): 614 to 1,057 s each on 16 vCPUs (AMD EPYC, Intel Xeon).", "r²SCAN+rVV10 force constants in VASP, 4 runs (97 to 100 atoms): 489 to 650 s each on 16 vCPUs (AMD EPYC, Intel Xeon).", "r²SCAN+rVV10 elastic constants in VASP, 6 runs (97 to 100 atoms): 659 to 1,119 s each on 16 vCPUs (AMD EPYC, Intel Xeon).", "HSE06 levels in VASP, 4 runs (97 to 100 atoms): 71 to 108 s each on 16 vCPUs (AMD EPYC, Intel Xeon).", "r²SCAN optical spectrum in VASP, 4 runs (97 to 100 atoms): 251 to 524 s each on 16 vCPUs (AMD EPYC, Intel Xeon).", "melt and quench on the learned potential PET-MAD-S 1.6 (with VASP's single points, to correct its pressure), 2 runs (97 atoms): 5,460 to 5,465 s each on 4 vCPUs (AMD EPYC)."]}